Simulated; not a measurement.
{"formula": "Hf3TiAs2P2", "space_group": "P3m1", "property": "electric field gradients and quadrupole couplings", "method": {"name": "r²SCAN", "program": "dft", "known_error": "In our tests on 74 crystals, 83 quadrupole couplings of various elements lay typically 10% from the measured ones, and within 25% four times in five, though small ones can be far off."}, "notes": ["The gradients are for atoms at rest. Vzz is the tensor's principal value of largest size. A coupling is the size of eQVzz/h, for the isotope's tabulated quadrupole moment Q (Stone, IAEA, INDC(NDS)-0833, 2021). A site's number counts its element's sites in the structure's order.", "Spin–orbit coupling is left out, which can move the gradients at and beside Hf. In our tests it moved some heavy elements' by next to nothing, and Bi's in Bi₂Se₃ by over half."], "structure": {"cell": {"a": 3.68, "c": 12.356}, "sites": [["Hf", "1a", 0, 0, 0], ["Hf", "1a", 0, 0, 0.2815], ["Hf", "1b", "1/3", "2/3", 0.512], ["Ti", "1b", "1/3", "2/3", 0.7834], ["As", "1a", 0, 0, 0.6523], ["As", "1b", "1/3", "2/3", 0.1409], ["P", "1c", "2/3", "1/3", 0.3966], ["P", "1c", "2/3", "1/3", 0.8846]], "relaxed_in": "r²SCAN", "starting_structure": "a calculated one from the Open Quantum Materials Database"}, "values": {"sites": {"Hf1": {"Vzz_1e21_V_per_m2": -6.46, "asymmetry": 0.0, "isotope": "177Hf", "quadrupole_coupling_size_MHz": 527, "highest_NQR_line_MHz": 113}, "Hf2": {"Vzz_1e21_V_per_m2": -7.18, "asymmetry": 0.0, "isotope": "177Hf", "quadrupole_coupling_size_MHz": 585, "highest_NQR_line_MHz": 125}, "Hf3": {"Vzz_1e21_V_per_m2": -7.21, "asymmetry": 0.0, "isotope": "177Hf", "quadrupole_coupling_size_MHz": 588, "highest_NQR_line_MHz": 126}, "Ti": {"Vzz_1e21_V_per_m2": -1.75, "asymmetry": 0.0, "isotope": "49Ti", "quadrupole_coupling_size_MHz": 10.4, "highest_NQR_line_MHz": 2.24}, "As1": {"Vzz_1e21_V_per_m2": -0.79, "asymmetry": 0.0, "Vzz_axis": "along c", "isotope": "75As", "quadrupole_coupling_size_MHz": 5.93, "highest_NQR_line_MHz": 2.97}, "As2": {"Vzz_1e21_V_per_m2": -0.06, "asymmetry": 0.0, "Vzz_axis": "along c", "isotope": "75As", "quadrupole_coupling_size_MHz": 0.486, "highest_NQR_line_MHz": 0.243}, "P1": {"Vzz_1e21_V_per_m2": 0.82, "asymmetry": 0.0}, "P2": {"Vzz_1e21_V_per_m2": 0.9, "asymmetry": 0.0}}}, "ground_state": {"method": "r²SCAN", "program": "dft", "energy_above_hull_meV_per_atom": 4, "magnetic_order": "none"}, "notes_on_the_results": {"notes": ["By Löwdin's projections, As1's p orbital along the axis of Vzz holds 1.31 electrons, and the two across it 1.28 each on average; As2's p orbital along the axis of Vzz holds 1.31 electrons, and the two across it 1.28 each on average. These counts move charge from anions to cations, so they compare only between sites with like neighbours, and to about 0.03 electron. In our tests an imbalance of under 0.2 electron followed the gradient poorly.", "At Hf1, Hf2, Hf3, Ti, P1 and P2, a coarser mesh of k-points may change the gradient by up to a quarter, or by 0.04 × 10²¹ V/m² where it is small."]}, "run_times": {"this_property": ["r²SCAN single point with electric field gradients, 2 runs (8 atoms): 17 s (1,734 k-points) and 33 s (3,388 k-points) on 16 vCPUs (AMD EPYC).", "r²SCAN single point (8 atoms, 784 k-points): 52 s on 4 vCPUs (AMD EPYC).", "Together these used 17 vCPU-minutes."]}}